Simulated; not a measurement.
{"formula": "YbMg2RuH8", "space_group": "P-3m1", "property": "relaxed structure and formation energy", "method": {"name": "r²SCAN", "program": "dft", "known_error": "On compounds other than oxides and halides in our tests, it missed measured formation enthalpies by 0.06 eV per atom and volumes by 1.6% on average. Its competing phases and elements may have used any of our builds. Put on one zero, their energies agreed within 0.13 meV per atom in nine of ten, but about one magnetic run in fifty ended in another state."}, "notes": ["A learned potential took the relaxation's first steps, and DFT finished it. No distortion of lower symmetry was looked for, except any that an order of spins or orbitals brings, so the crystal may be unstable against one.", "The hull is built from a list of measured and predicted phases of these elements, in the same method. Most of those were relaxed by a learned potential and then loosely by DFT, which in a few left the potential's cell as it was.", "In our tests the cohesive energies of 22 transition metals missed by 0.4 eV per atom on average, and a compound carries its elements' errors in proportion.", "The formation energy leaves out zero-point energy, which matters with so much hydrogen.", "A label such as H1 counts that element's sites, in the structure's order.", "The formation energy is relative to fcc Yb, hcp Mg, hcp Ru and H₂ molecules.", "Our list of phases has no other structure of this formula, so none was compared.", "r²SCAN binds trivalent Yb too weakly, by about 0.6 eV for each Yb atom beyond its usual error, and divalent YbCl₂ by 0.4, in our tests against measurement."], "caution": "Some of these results are doubtful; see the notes after them.", "structure": {"cell": {"a": 4.554, "c": 6.235}, "sites": [["Yb", "1a", 0, 0, 0], ["Mg", "2d", "1/3", "2/3", 0.3617], ["Ru", "1b", 0, 0, 0.5], ["H", "2d", "1/3", "2/3", 0.0576], ["H", "6i", 0.168, 0.832, 0.6655]], "relaxed_in": "r²SCAN", "before_relaxation": {"source": "a calculated one from the Alexandria database", "space_group": "P-3m1", "cell": {"a": 4.56, "c": 6.158}, "sites": [["Yb", "1a", 0, 0, 0], ["Mg", "2d", "1/3", "2/3", 0.3585], ["Ru", "1b", 0, 0, 0.5], ["H", "2d", "1/3", "2/3", 0.0518], ["H", "6i", 0.1699, 0.8301, 0.667]]}}, "values": {"formation_energy_eV_per_atom": -0.459, "energy_above_hull_meV_per_atom": 25, "cohesive_energy_eV_per_atom": 3.0, "band_gap_eV": 0.08, "gap_is_direct": false, "least_direct_gap_eV": 0.23, "density_g_per_cm3": 4.91, "volume_Å3_per_atom": 9.33, "magnetic_order": "none", "formation_energy_with_spin_orbit_eV_per_atom": -0.452, "band_gap_with_spin_orbit_eV": 0.0, "states_at_fermi_level_with_spin_orbit_per_eV_per_atom": null, "dimensions_of_bonding": 3, "is_polar": false, "nearest_neighbours_Å": {"Ru–H": 1.68, "Mg–H": 1.9, "Yb–H": 2.47}, "neighbours": {"Yb": "12 H (6 at 2.47 and 6 at 2.65 Å) [YbH₁₂ icosahedron]", "Mg": "10 H (1 at 1.90, 6 at 2.28 and 3 at 2.30 Å)", "Ru": "6 H at 1.68 Å [RuH₆ octahedron, angles 86 to 94°]", "H1": "1 Mg at 1.90 Å and 3 Yb at 2.65 Å", "H2": "1 Ru at 1.68 Å, 3 Mg (2 at 2.28 and 1 at 2.30 Å) and 1 Yb at 2.47 Å"}, "shortest_distances_of_other_pairs_Å": {"Mg–Ru": 2.77, "Yb–Ru": 3.12, "Mg–Mg": 3.14, "Yb–Mg": 3.46}, "lowest_mixture_of_other_formulas": [{"formula": "Mg2RuH6", "space_group": "Fm-3m", "share_of_atoms": 0.656, "formation_energy_eV_per_atom": -0.403, "structure_is_from": "the Materials Project"}, {"formula": "Yb4H9", "space_group": "I4/mmm", "share_of_atoms": 0.271, "formation_energy_eV_per_atom": -0.706, "structure_is_by_analogy": true}, {"formula": "Mg2RuH4", "space_group": "Cmcm", "share_of_atoms": 0.073, "formation_energy_eV_per_atom": -0.397, "structure_is_from": "the Materials Project"}], "energy_above_that_mixture_meV_per_atom": 25}, "notes_on_the_results": {"notes": ["The values with spin–orbit coupling rest on a further run, with no atom moved. All the others leave it out. The states vary steeply with energy near the Fermi level, so their average can be far from the density at that level itself.", "With a gap as narrow as this crystal's, r²SCAN can put the wrong valley lowest, as it does in Ge.", "Through its 12 H, Yb shares faces with 6 Mg and 2 Ru, edges with 6 Yb, and corners with 6 Mg. Through its 10 H, Mg shares faces with 3 Yb, 3 Mg and 3 Ru, and corners with 3 Yb and 6 Mg. Through its 6 H, Ru shares faces with 2 Yb and 6 Mg.", "No moments survive from a start with parallel spins.", "The band gap is indirect, from A to M. The least direct gap lies at M. r²SCAN puts ytterbium's filled 4f states too high, so the real gap may be much wider than r²SCAN's.", "With spin–orbit coupling it has no gap, as the valence and conduction bands overlap by at least 0.09 eV."]}, "run_times": {"relaxation_and_ground_state": ["The learned potential PET-MAD, first guess at the structure, which DFT may not use (12 atoms): 16 s on 4 vCPUs (AMD EPYC).", "r²SCAN single point, 5 runs (12 atoms): from 5 s (288 k-points) to 10 s (972 k-points) on 4 vCPUs (AMD EPYC), summing to 37 s.", "r²SCAN relaxation (12 atoms, 240 k-points, 6 steps): 9 s on 4 vCPUs (AMD EPYC).", "r²SCAN relaxation (12 atoms, 384 k-points, 2 steps): 7 s on 16 vCPUs (Intel Xeon).", "r²SCAN single point with band energies (12 atoms, 525 k-points, bands at 232 k-points): 7 s on 16 vCPUs (Intel Xeon).", "r²SCAN single point with band energies (12 atoms, 525 k-points, bands at 15 k-points): 8 s on 4 vCPUs (AMD EPYC).", "r²SCAN+SOC single point with band energies (12 atoms, 288 k-points, bands at 9 k-points): 10 s on 16 vCPUs (Intel Xeon).", "r²SCAN+SOC single point with density of states (12 atoms, 240 k-points, 1,920-point k-mesh for the density of states): 19 s on 16 vCPUs (Intel Xeon).", "Together these used 16 vCPU-minutes."]}}